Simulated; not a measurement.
{"formula": "InNb2F11", "space_group": "Ibam", "property": "lattice thermal conductivity", "of": {"temperature_K": 300}, "method": {"name": "harmonic phonons by finite displacements in r²SCAN", "program": "Our DFT code for the forces and phonopy 4.13 for the interpolation, with our own scripts for the force constants and sums", "known_error": "In our tests of r²SCAN, 11 of 136 crystals with a measured structure had an imaginary mode, and in 7 crystals whose lowest mode was at 20i to 73i cm⁻¹, VASP's lay within 9 cm⁻¹ of it."}, "notes": ["The remaining notes are on the crystal's structure and ground state.", "The gap of a halide in r²SCAN is typically 25 to 35% too narrow, by our tests."], "caution": "Some of these results are doubtful; see the notes after them.", "values": {"conductivity_W_per_m_K": null}, "structure": {"cell": {"a": 7.96, "b": 10.23, "c": 12.446}, "sites": [["In", "4a", 0, 0, 0.25], ["Nb", "8j", 0.1107, 0.3153, 0], ["F", "4d", 0.5, 0, 0], ["F", "8j", 0.1316, 0.7094, 0], ["F", "16k", 0.1007, 0.1825, 0.1058], ["F", "16k", 0.2351, 0.4018, 0.1074]], "relaxed_in": "r²SCAN", "starting_structure": "a calculated one from the Alexandria database"}, "ground_state": {"method": "r²SCAN", "program": "our DFT code", "energy_above_hull_meV_per_atom": 40, "magnetic_order": "none"}, "notes_on_the_results": {"notes": ["No conductivity was calculated, since the Boltzmann equation needs every phonon to be real.", "There are imaginary modes at 5 of the 5 wavevectors that were calculated. The lowest calculated mode is 30i cm⁻¹ at Γ. It has 100% of its kinetic energy on F. F moves furthest. So the crystal would distort at 0 K, unless zero-point motion prevents it. Heat can make such a structure stable, which harmonic phonons can't show."]}, "run_times": {"this_property": ["Our DFT code, r²SCAN single point, 107 runs: from 9 s (28 atoms, 4×4×4 k-mesh) to 3.1 min (56 atoms, 32 k-points) on 16 vCPUs, summing to 1.8 h.", "Our DFT code, r²SCAN DFPT permittivity and Born charges with their ground state (28 atoms, 45 k-points, further k-points of its own for the field's response): 57 s on 16 vCPUs (Intel Xeon).", "phonopy, phonon spectrum and thermal properties from given force constants (28 atoms): 8 s on 4 vCPUs (AMD EPYC).", "phonopy, phonon density of states from given force constants (28 atoms): 4 s on 4 vCPUs (AMD EPYC).", "Together these used 30 vCPU-hours."]}}